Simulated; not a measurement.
{"material": "amorphous SiO₂/largely crystalline HfO₂ with an oxide layer of 75% Mo and 25% Pa", "family": "dipole layers between amorphous silica and largely crystalline hafnia", "design": {"dopant": "Pa", "codopant": "Mo", "share": 75}, "added_cations_1e14_per_cm2": {"Mo": 5.44, "Pa": 1.81}, "method": "Learned potentials made this structure. NEP89 quenched the two films, and PET-MAD relaxed them, and then, with every mass set to 25 u, melted the middle of the stack at 5000 K, held it at 3200 K for 4.5 ps, cooled it to 1400 K in 9 ps and then to 100 K, and relaxed it. r²SCAN at 500 eV (PAW, Γ point, dipole correction) then relaxed it for up to 12 steps, towards 0.12 eV/Å. Atoms tagged 0 stayed where the potentials put them, and those tagged 2 moved as one body. The undoped stacks' and crystalline oxides' values were calculated beforehand in the DFT code, with the same PAW files. A threshold shift is the vacuum step of a blank, which is the same stack with a layer of HfO₂, less this stack's.", "check_against_measurements": "This method missed its check: for six elements, differences between mean shifts were 0.32 V off, where 0.25 was allowed and predicting no change gives 0.44. That supports a large change's direction, and not its size. The other quantities are unchecked. No measured shift was compared for Mo. No measured shift was compared for Pa.", "limits": "There is no silicon channel, gate metal or fixed charge, and the layer was put at the interface by hand. The potentials have no explicit long-range electrostatics. PET-MAD's energies favour large dipoles more than r²SCAN's do, so it probably exaggerates differences between layers. The slab's free faces can set its gap. The melt's height is fixed by an assumed volume for each oxide, which the added thickness mostly repeats.", "note": "This is one small glass. Its step scatters from glass to glass by 0.6 to 1.2 V, depending on the layer, so only the mean of many is a prediction. A state's shares are as the DFT code divides it among the atoms, and another division would give other shares.", "zero_of_the_shifts": "The blank only adds HfO₂ to HfO₂, which should shift nothing, yet its vacuum step lies 0.26 ± 0.05 V from that of the stack with no layer, for an unknown cause. So the zero of these shifts is unsure by about that much, and those from the blank were mostly more negative than the measured ones. This layer's mean shift is negative from the blank and positive from the stack with no layer, so the calculation doesn't show which way it moves a threshold.", "threshold_shift_of_all_cells_V": {"mean": -0.238, "standard_error": 0.08, "cells": 124, "mean_from_the_stack_with_no_layer": 0.026}, "r2SCAN": {"vacuum_step_hafnia_less_silica_eV": -1.519, "slab_gap_eV": 2.85, "highest_filled_state_shares": {"O": 0.94, "Si": 0.0, "Hf": 0.04, "Mo": 0.0, "Pa": 0.02}, "lowest_empty_state_shares": {"O": 0.34, "Si": 0.01, "Hf": 0.03, "Mo": 0.5, "Pa": 0.12}, "threshold_shift_V": -0.258, "largest_force_left_eV_per_angstrom": 0.116, "dopants": {"Mo": {"effective_coordination_number": 4.1, "oxygen_bond_angstrom": 1.792, "share_of_its_oxygens_on_Si": 0.24, "share_of_its_oxygens_on_Hf": 0.4}, "Pa": {"effective_coordination_number": 4.96, "oxygen_bond_angstrom": 2.16, "share_of_its_oxygens_on_Si": 0.18, "share_of_its_oxygens_on_Hf": 0.73}}, "Si_O_Si_bridges": 43, "oxygens_on_one_Si": 10, "O_O_bonds": 0}, "structure_from_the_learned_potentials": {"cell_angstrom": [10.5, 10.5, 31.0], "elements": "O O Si O Si Si Si O O O O Si O O O O O O O Si O Si O Si O Si Si O O Si O Si O O O O O Si O O Si O Si Si O O Si O O O O Si Si O O O Si O Si O O O O O O O O Si O Si Si O O O O O Hf O O Hf Hf Hf O O Hf O O O O O Hf O O Hf Hf Hf Hf O O O O O Hf O Hf O O O Hf O O O O O O O Hf Hf Hf Hf Hf O Hf Hf O O O O O O Hf O O Hf O O O Hf O O Hf O O O Mo Mo O Mo Mo O Mo O O O Pa Mo O O O O O O O Pa O O O O O O O O O O O", "tags": "1010111001001001011010101001001001000011101110100000010011100111011000101121211111112112222112121211112112212112222211111121211111112111122111111111111111111111111111111111111", "positions_angstrom": [[3.581, 1.248, 10.069], [4.858, 1.587, 7.717], [4.951, 6.798, 9.619], [4.294, 5.002, 6.795], [1.058, 0.67, 12.838], [3.801, 1.708, 11.62], [5.846, 5.474, 13.702], [9.667, 4.363, 6.2], [8.791, 8.791, 8.343], [2.52, 1.261, 12.499], [9.619, 6.216, 7.863], [8.195, 3.984, 6.821], [4.426, 5.611, 10.598], [8.882, 0.385, 5.248], [7.023, 5.058, 6.464], [8.674, 2.839, 10.802], [2.601, 3.229, 5.984], [0.854, 6.932, 18.98], [7.831, 0.894, 12.318], [2.325, 1.642, 6.085], [0.353, 2.301, 16.765], [7.65, 1.052, 6.094], [5.886, 6.982, 13.202], [9.894, 7.629, 8.6], [6.23, 9.395, 12.658], [5.708, 5.776, 7.052], [1.197, 8.036, 6.324], [0.509, 1.16, 14.303], [0.794, 8.129, 7.921], [0.125, 5.529, 6.769], [5.735, 7.844, 10.566], [8.999, 10.402, 8.349], [2.305, 1.253, 7.688], [6.142, 4.543, 12.424], [0.942, 1.291, 5.342], [7.701, 0.554, 7.646], [5.988, 5.991, 8.64], [3.509, 1.893, 8.594], [5.164, 1.171, 12.277], [8.006, 7.66, 11.795], [5.172, 4.268, 11.129], [0.524, 9.231, 5.471], [6.415, 0.444, 13.006], [6.443, 7.965, 12.024], [1.176, 9.542, 12.862], [8.339, 3.732, 8.417], [7.684, 8.066, 17.837], [3.242, 3.494, 8.604], [4.696, 9.592, 7.16], [5.389, 7.23, 6.391], [7.774, 2.646, 6.042], [4.857, 0.524, 6.459], [4.173, 8.086, 7.068], [8.165, 5.398, 10.428], [3.883, 7.493, 8.562], [3.593, 0.827, 5.476], [7.832, 3.9, 9.935], [0.13, 0.515, 20.675], [8.995, 6.526, 11.226], [1.544, 5.079, 7.429], [6.196, 0.616, 5.561], [10.447, 1.15, 11.792], [3.966, 3.31, 11.574], [10.012, 7.282, 10.19], [0.556, 6.672, 5.703], [8.986, 0.382, 9.883], [3.211, 8.028, 11.598], [10.387, 0.167, 5.828], [2.803, 8.039, 6.208], [2.924, 4.26, 7.199], [8.947, 1.308, 11.214], [10.269, 0.291, 7.439], [4.984, 6.42, 22.37], [8.458, 1.148, 22.939], [6.031, 4.614, 23.928], [1.991, 4.585, 21.046], [1.756, 6.36, 24.905], [5.67, 8.23, 19.843], [6.297, 1.059, 18.754], [1.592, 6.528, 20.812], [6.718, 0.79, 16.569], [0.242, 0.777, 18.336], [2.59, 1.113, 21.352], [8.409, 8.104, 22.892], [9.441, 1.111, 24.682], [4.865, 2.883, 22.948], [3.273, 8.332, 17.19], [6.029, 1.113, 23.935], [8.227, 2.861, 25.029], [3.086, 8.112, 24.866], [6.919, 6.366, 23.31], [3.818, 10.132, 19.425], [9.216, 4.757, 18.775], [1.756, 9.857, 24.908], [3.93, 8.109, 23.034], [6.92, 2.862, 23.31], [1.369, 2.743, 21.125], [8.225, 6.356, 25.025], [6.314, 3.012, 16.637], [8.548, 1.575, 15.697], [1.056, 7.434, 15.989], [1.364, 2.327, 19.122], [9.443, 4.612, 24.67], [8.9, 1.25, 18.835], [5.499, 2.804, 19.673], [3.082, 1.109, 24.856], [0.005, 2.854, 23.966], [3.291, 6.246, 19.324], [6.92, 9.863, 23.313], [8.382, 4.608, 22.905], [2.512, 6.382, 23.012], [8.225, 9.857, 25.035], [0.004, 6.359, 23.969], [0.003, 9.857, 23.978], [6.029, 8.113, 23.936], [0.716, 4.607, 25.742], [3.963, 4.62, 22.998], [3.975, 1.111, 22.934], [5.77, 10.22, 20.199], [8.534, 4.549, 20.705], [2.297, 2.943, 17.408], [6.714, 6.766, 17.95], [9.442, 8.112, 24.678], [9.109, 7.783, 20.988], [3.084, 4.613, 24.854], [1.241, 3.922, 11.832], [0.463, 8.364, 21.358], [2.551, 9.776, 23.046], [2.192, 0.742, 17.001], [7.318, 2.836, 21.195], [2.173, 6.574, 17.66], [5.028, 9.769, 22.292], [0.716, 1.112, 25.752], [8.782, 1.262, 20.835], [1.486, 9.728, 18.862], [1.779, 4.768, 17.169], [5.099, 1.395, 21.034], [1.755, 2.858, 24.903], [0.715, 8.106, 25.75], [9.88, 3.036, 21.083], [1.881, 9.783, 20.862], [9.982, 6.006, 21.061], [3.021, 8.068, 21.131], [2.425, 2.941, 23.006], [0.622, 4.726, 13.152], [2.321, 8.06, 13.03], [1.638, 6.334, 13.305], [3.318, 10.015, 17.691], [9.941, 2.487, 15.111], [6.662, 5.082, 15.081], [10.064, 8.37, 15.936], [6.362, 0.669, 14.611], [4.392, 4.979, 14.31], [4.751, 4.394, 20.842], [7.967, 4.916, 17.217], [4.95, 4.103, 15.899], [9.306, 4.22, 15.937], [3.69, 2.888, 15.769], [6.766, 4.414, 19.19], [7.241, 9.425, 17.102], [3.968, 2.889, 18.493], [7.375, 6.32, 21.185], [4.757, 0.124, 16.862], [5.316, 6.243, 19.976], [4.553, 5.265, 17.094], [1.165, 3.87, 14.616], [9.542, 3.333, 13.575], [8.514, 8.341, 19.181], [9.692, 5.825, 12.506], [10.172, 9.915, 16.779], [7.542, 10.048, 21.228], [8.756, 7.295, 16.758], [9.595, 8.617, 14.341], [6.225, 3.612, 10.073], [3.393, 8.419, 14.283]]}, "structure_after_r2SCAN": {"cell_angstrom": [10.5, 10.5, 31.0], "elements": "O O Si O Si Si Si O O O O Si O O O O O O O Si O Si O Si O Si Si O O Si O Si O O O O O Si O O Si O Si Si O O Si O O O O Si Si O O O Si O Si O O O O O O O O Si O Si Si O O O O O Hf O O Hf Hf Hf O O Hf O O O O O Hf O O Hf Hf Hf Hf O O O O O Hf O Hf O O O Hf O O O O O O O Hf Hf Hf Hf Hf O Hf Hf O O O O O O Hf O O Hf O O O Hf O O Hf O O O Mo Mo O Mo Mo O Mo O O O Pa Mo O O O O O O O Pa O O O O O O O O O O O", "tags": "1010111001001001011010101001001001000011101110100000010011100111011000101121211111112112222112121211112112212112222211111121211111112111122111111111111111111111111111111111111", "positions_angstrom": [[3.563, 1.284, 10.081], [4.858, 1.587, 7.717], [4.984, 6.853, 9.598], [4.294, 5.002, 6.795], [1.093, 0.812, 12.885], [3.809, 1.812, 11.598], [5.839, 5.671, 13.605], [9.667, 4.363, 6.2], [8.791, 8.791, 8.343], [2.551, 1.406, 12.53], [9.619, 6.216, 7.863], [8.195, 3.984, 6.821], [4.493, 5.72, 10.649], [8.882, 0.385, 5.248], [7.023, 5.058, 6.464], [8.765, 2.882, 10.764], [2.601, 3.229, 5.984], [0.784, 7.357, 18.706], [7.884, 1.014, 12.302], [2.325, 1.642, 6.085], [0.254, 2.676, 16.641], [7.65, 1.052, 6.094], [5.893, 7.133, 13.023], [9.894, 7.629, 8.6], [6.265, 9.546, 12.561], [5.708, 5.776, 7.052], [1.197, 8.036, 6.324], [0.473, 1.404, 14.275], [0.794, 8.129, 7.921], [0.125, 5.529, 6.769], [5.762, 7.985, 10.443], [8.999, 10.402, 8.349], [2.305, 1.253, 7.688], [6.159, 4.609, 12.444], [0.942, 1.291, 5.342], [7.701, 0.554, 7.646], [5.988, 5.991, 8.64], [3.509, 1.893, 8.594], [5.205, 1.307, 12.193], [8.031, 7.801, 11.674], [5.211, 4.342, 11.132], [0.524, 9.231, 5.471], [6.446, 0.589, 12.939], [6.475, 8.135, 11.89], [1.288, 9.699, 13.103], [8.339, 3.732, 8.417], [7.666, 8.429, 17.651], [3.242, 3.494, 8.604], [4.696, 9.592, 7.16], [5.389, 7.23, 6.391], [7.774, 2.646, 6.042], [4.857, 0.524, 6.459], [4.173, 8.086, 7.068], [8.21, 5.434, 10.461], [3.883, 7.493, 8.562], [3.593, 0.827, 5.476], [7.878, 3.939, 9.941], [0.023, 0.893, 20.441], [9.008, 6.619, 11.206], [1.544, 5.079, 7.429], [6.196, 0.616, 5.561], [10.511, 1.149, 11.754], [3.969, 3.412, 11.529], [10.068, 7.303, 10.18], [0.556, 6.672, 5.703], [9.002, 0.393, 9.879], [3.234, 8.334, 11.55], [10.387, 0.167, 5.828], [2.803, 8.039, 6.208], [2.924, 4.26, 7.199], [9.009, 1.349, 11.186], [10.269, 0.291, 7.439], [4.939, 6.856, 22.104], [8.398, 1.574, 22.712], [5.971, 5.049, 23.701], [1.894, 5.017, 20.791], [1.696, 6.795, 24.678], [5.623, 8.631, 19.635], [6.236, 1.449, 18.605], [1.531, 6.958, 20.54], [6.693, 1.142, 16.464], [0.164, 1.153, 18.153], [2.49, 1.546, 21.157], [8.338, 8.532, 22.676], [9.382, 1.547, 24.456], [4.81, 3.32, 22.745], [3.214, 8.754, 16.982], [5.97, 1.549, 23.708], [8.168, 3.296, 24.802], [3.026, 8.547, 24.639], [6.859, 6.801, 23.083], [3.739, 10.56, 19.247], [9.181, 5.139, 18.544], [1.697, 10.293, 24.682], [3.86, 8.531, 22.806], [6.86, 3.298, 23.083], [1.286, 3.185, 20.918], [8.166, 6.791, 24.798], [6.281, 3.363, 16.536], [8.471, 1.913, 15.548], [1.001, 7.851, 15.655], [1.29, 2.717, 18.935], [9.383, 5.047, 24.443], [8.806, 1.634, 18.595], [5.426, 3.213, 19.461], [3.022, 1.545, 24.629], [-0.055, 3.289, 23.74], [3.223, 6.7, 19.079], [6.86, 10.299, 23.086], [8.324, 5.039, 22.677], [2.465, 6.806, 22.792], [8.165, 10.293, 24.809], [-0.056, 6.794, 23.742], [-0.056, 10.293, 23.751], [5.969, 8.549, 23.71], [0.657, 5.042, 25.516], [3.915, 5.057, 22.778], [3.908, 1.561, 22.71], [5.658, 10.616, 20.018], [8.478, 4.97, 20.478], [2.194, 3.337, 17.202], [6.696, 7.136, 17.785], [9.382, 8.547, 24.452], [9.048, 8.196, 20.791], [3.024, 5.049, 24.628], [1.228, 4.101, 11.683], [0.4, 8.767, 21.14], [2.495, 10.2, 22.829], [2.11, 1.142, 16.796], [7.242, 3.255, 20.976], [2.111, 7.014, 17.404], [4.961, 10.202, 22.071], [0.656, 1.547, 25.525], [8.691, 1.668, 20.601], [1.437, 10.124, 18.662], [1.773, 5.188, 16.927], [5.013, 1.836, 20.829], [1.695, 3.294, 24.676], [0.655, 8.541, 25.523], [9.794, 3.441, 20.857], [1.809, 10.208, 20.664], [9.924, 6.423, 20.82], [2.954, 8.499, 20.91], [2.372, 3.405, 22.781], [0.669, 4.923, 13.025], [2.438, 8.213, 13.032], [1.747, 6.467, 13.136], [3.233, 10.435, 17.506], [9.884, 2.786, 14.966], [6.631, 5.385, 15.009], [9.976, 8.76, 15.692], [6.343, 0.862, 14.525], [4.368, 5.249, 14.205], [4.676, 4.813, 20.609], [7.908, 5.27, 17.018], [4.882, 4.402, 15.816], [9.231, 4.537, 15.747], [3.622, 3.197, 15.628], [6.72, 4.824, 18.981], [7.174, 9.771, 16.938], [3.874, 3.266, 18.298], [7.318, 6.736, 20.959], [4.694, 0.552, 16.725], [5.263, 6.649, 19.724], [4.554, 5.616, 16.984], [1.157, 4.06, 14.501], [9.56, 3.561, 13.384], [8.507, 8.74, 18.973], [9.709, 6.037, 12.544], [10.092, 10.256, 16.611], [7.465, 10.462, 21.013], [8.729, 7.65, 16.567], [9.376, 9.078, 14.154], [6.272, 3.663, 10.103], [3.619, 8.398, 14.221]]}, "run_times": ["melt and quench of 2 cells with the learned potential PET-MAD, 64 runs (175 atoms): 2,319 to 5,600 s each on 4 vCPUs (AMD EPYC, Intel Xeon).", "r²SCAN relaxation, 127 runs (175 atoms): 278 to 2,631 s each on 16 vCPUs (AMD EPYC, Intel Xeon).", "HSE06 single point, 4 runs (175 atoms): 526 to 1,227 s each on 16 vCPUs (AMD EPYC, Intel Xeon)."]}